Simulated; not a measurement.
{"formula": "CoGa2Al", "space_group": "Cmcm", "property": "magnetic moments under pressure", "method": {"name": "r²SCAN, from cells of slightly less and more volume with the shape and atoms relaxed, at 0 K", "program": "dft", "known_error": "In our tests of r²SCAN on three strongly magnetic metals, the net moment's fall with pressure was within 12% of the measured one in two of them, but three times too small in YFe₂, and in 29 crystals whose d ln m/d ln V was 1 or more, another meta-GGA found no magnetic order in half, and typically differed by a factor of two in the rest."}, "notes": ["The remaining notes are on the crystal's structure and ground state.", "r²SCAN puts the magnetic metals Cr, Fe and Co too low in energy beside many of their compounds, so one that has been made can seem unstable, most of all where that element is among its competing phases.", "r²SCAN can give a metal moments that are too large, or that the real one lacks, and can choose the wrong order."], "values": {"log_moment_slope_with_log_volume": 2.58, "hydrostatic_bulk_modulus_GPa": 114}, "structure": {"cell": {"a": 3.064, "b": 9.016, "c": 8.043}, "sites": [["Co", "4c", 0, 0.235, 0.25], ["Ga", "8f", 0, 0.3619, 0.5395], ["Al", "4c", 0, 0.9522, 0.25]], "relaxed_in": "r²SCAN", "starting_structure": "a calculated one from the Alexandria database"}, "ground_state": {"method": "r²SCAN", "program": "dft", "energy_above_hull_meV_per_atom": 87, "magnetic_order": "antiferromagnetic"}, "notes_on_the_results": {"notes": ["With 2% less and more volume (steps of 0.02 in ln V), and the shape and atoms relaxed, in the same magnetic order, the pressure changes by +2.39 and −2.18 GPa, which is a bulk modulus of 114 GPa. Each 1% of volume changes a by 0.62%, b by 0.14% and c by 0.24%.", "The integral of the spin density's size, which is 0.21 μB per atom, changes by −5.04% when squeezed and by +5.27% when stretched, so d ln m/d ln V is 2.58."]}, "run_times": {"this_property": ["r²SCAN relaxation in a fixed cell, 8 runs (8 atoms, 768 k-points, spin-polarised): from 19 s (1 step) to 57 s (3 steps) on 16 vCPUs (AMD EPYC), summing to 4.9 min."]}}